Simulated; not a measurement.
{"formula": "La2ScCrS6", "space_group": "P2_1/c", "property": "magnetic ordering temperature, exchange couplings and magnons", "method": {"name": "r²SCAN fit to collinear orders' energies, with a classical Monte Carlo", "program": "The DFT code and UppASD 6.0.2", "known_error": "On insulators in our tests, it came within a quarter of the measured ordering temperature for 8 of 17, and was mostly too high."}, "notes": ["These values belong to the calculated collinear order, which may well not be the real one, and another order would have others.", "The couplings are from the energies of collinear orders, with the relaxed crystal held. 13 runs were made, in cells of up to 40 atoms. The k-meshes have 12 to 24 points.", "The Curie–Weiss temperature is much rougher than an ordering temperature, and can have the wrong sign where couplings compete.", "With the same couplings, quantum spins S would have mean-field and Curie–Weiss temperatures (S + 1)/S times as large as these classical ones.", "For Cr, Mn, Fe and Ni, r²SCAN's couplings are about 1.2 to 2.2 times too strong (judging by Alaei et al., arXiv:2504.15764). Classical spins order too low, which partly hides that in the temperature.", "The remaining notes are on the crystal's structure and ground state.", "r²SCAN can choose the wrong magnetic order, or give one to a crystal that really has none."], "caution": "Some of these results are doubtful; see the notes after them.", "structure": {"cell": {"a": 6.489, "b": 7.056, "c": 11.411, "beta": 124.03}, "sites": [["La", "4e", 0.2829, 0.0917, 0.7513], ["Sc", "2a", 0, 0, 0], ["Cr", "2d", 0.5, 0, 0.5], ["S", "4e", 0.1537, 0.021, 0.2576], ["S", "4e", 0.2425, 0.6856, 0.0504], ["S", "4e", 0.3735, 0.199, 0.0516]], "relaxed_in": "r²SCAN", "starting_structure": "a calculated one from the Alexandria database"}, "values": {"neel_temperature_K": null}, "ground_state": {"method": "r²SCAN", "program": "dft", "energy_above_hull_meV_per_atom": 13, "magnetic_order": "antiferromagnetic"}, "notes_on_the_results": {"notes": ["The fit is too poor for any of the figures below to be given as a value. Such a misfit comes from couplings of more than two spins, from orbitals that are filled differently in different orders, or from longer couplings than could be fitted.", "They are fitted to E = −Σ J e·e over pairs of unit vectors, so a positive J favours parallel spins. There are 4 couplings, out to 7.1 Å, which take in those of longer bonds. Of the couplings, 2 are too small to tell from none, and taken as none. The fit misses the energies by 0.28 meV per spin, where those energies span 2.0 meV per spin. The spins are Cr 3.0 μB, by the orders' net moments.", "The chief couplings in meV, each with the first atom's number of such neighbours and how their spins lie: Cr–Cr −0.28 (4 at 6.71 Å, opposed), −0.17 (4 at 6.76 Å, opposed).", "All of one atom's couplings add up to: Cr +1.81 meV. In such a sum each counts as positive where it favours this order. In the model, parallel spins lie 1.8 meV per spin above this order, with the structure held.", "In the model this order is stable against every small turn, so no spiral, canting or other order lies lower.", "In a classical Monte Carlo (UppASD) it orders at 5.3 K, against 7.0 K in mean field. The Curie–Weiss temperature is −7.0 K.", "Magnons, by UppASD's linear spin-wave theory without anisotropy: their band is 1.2 meV wide, and long waves travel at 0.88 km/s in the fastest direction and 0.56 in the slowest.", "The remaining notes are on the crystal's structure and ground state.", "Without a U, the gap in r²SCAN of a compound with moments on an open d shell can be several times too narrow."]}, "run_times": {"this_property": ["r²SCAN single point, 12 runs (spin-polarised): from 13 s to 32 s (both of those: 40 atoms, 12 k-points) on 16 vCPUs (AMD EPYC), summing to 4.4 min.", "r²SCAN single point (20 atoms, 24 k-points, spin-polarised): 23 s on 4 vCPUs (AMD EPYC).", "UppASD, classical Heisenberg Monte Carlo temperature scan with the model's ground state and spin waves (2 spins and 8 couplings per cell, supercells of some thousands of spins): 15 s on 16 vCPUs (Intel Xeon).", "Together these used 76 vCPU-minutes."]}}